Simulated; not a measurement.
{"formula": "ZrCrAs", "space_group": "P-62m", "property": "relaxed structure and formation energy", "method": {"name": "r²SCAN", "program": "dft", "known_error": "On magnetic metals in our tests, it missed measured formation enthalpies by 0.08 eV per atom and volumes by 2% on average. Its competing phases and elements may have used any of our builds. Put on one zero, their energies agreed within 0.13 meV per atom in nine of ten, but about one magnetic run in fifty ended in another state."}, "notes": ["A learned potential took the relaxation's first steps, and DFT finished it. No distortion of lower symmetry was looked for, except any that an order of spins or orbitals brings, so the crystal may be unstable against one.", "The hull is built from a list of measured and predicted phases of these elements, in the same method. Most of those were relaxed by a learned potential and then loosely by DFT, which in a few left the potential's cell as it was.", "In our tests the cohesive energies of 22 transition metals missed by 0.4 eV per atom on average, and a compound carries its elements' errors in proportion.", "The states at the Fermi level are averaged over about 0.1 eV.", "A label such as As1 counts that element's sites, in the structure's order.", "Our list of phases has no other structure of this formula, so none was compared.", "r²SCAN puts the magnetic metals Cr, Fe and Co too low in energy beside many of their compounds, so one that has been made can seem unstable, most of all where that element is among its competing phases. In our tests, the formation energies of CoSb, Co₂P, Zr₂Co, HfCo₂, FeGe, FeSi and Cr₃Si lay about 0.1 to 0.2 eV per atom above measured ones, but those of Pt's alloys with Cr or Fe (CrPt₃, FePt, FePt₃ and Fe₃Pt) lay about as far below.", "r²SCAN can give a metal moments that are too large, or that the real one lacks, and can choose the wrong order.", "r²SCAN's large moments on Cr made several metals' volumes over 5% too large in our tests."], "structure": {"cell": {"a": 6.783, "c": 3.795}, "sites": [["Zr", "3f", 0.4124, 0, 0], ["Cr", "3g", 0.7536, 0, 0.5], ["As", "1a", 0, 0, 0], ["As", "2d", "1/3", "2/3", 0.5]], "relaxed_in": "r²SCAN", "before_relaxation": {"source": "a guess, made by putting other elements into a known structure and scaling its cell", "space_group": "P-62m", "cell": {"a": 6.952, "c": 3.496}, "sites": [["Zr", "3f", 0.4048, 0, 0], ["Cr", "3g", 0.7426, 0, 0.5], ["As", "1a", 0, 0, 0], ["As", "2d", "1/3", "2/3", 0.5]]}}, "values": {"formation_energy_eV_per_atom": -0.747, "energy_above_hull_meV_per_atom": 141, "cohesive_energy_eV_per_atom": 4.76, "band_gap_eV": 0.0, "states_at_fermi_level_per_eV_per_atom": 0.66, "unenhanced_sommerfeld_coefficient_mJ_per_K2_per_mol_of_atoms": 1.56, "density_g_per_cm3": 7.19, "volume_Å3_per_atom": 16.8, "magnetic_order": "ferromagnetic", "kind_of_order_is_decided_in_this_method": true, "net_moment_μB_per_formula_unit": 2.51, "dimensions_of_bonding": 3, "is_polar": false, "nearest_neighbours_Å": {"Cr–As": 2.53, "Zr–As": 2.79}, "neighbours": {"Zr": "5 As (4 at 2.79 and 1 at 2.80 Å), 6 Cr (2 at 2.99 and 4 at 3.09 Å) and 4 Zr at 3.54 Å", "Cr": "4 As (2 at 2.53 and 2 at 2.61 Å), 2 Cr at 2.89 Å and 6 Zr (2 at 2.99 and 4 at 3.09 Å) [CrAs₄ tetrahedron, angles 97 to 116°]", "As1": "6 Cr at 2.53 Å and 3 Zr at 2.80 Å [AsCr₆Zr₃ tricapped trigonal prism]", "As2": "3 Cr at 2.61 Å and 6 Zr at 2.79 Å [AsCr₃Zr₆ tricapped trigonal prism]"}, "lowest_mixture_of_other_formulas": [{"formula": "ZrAs", "space_group": "P6_3/mmc", "share_of_atoms": 0.667, "formation_energy_eV_per_atom": -1.332, "structure_is_from": "the Materials Project"}, {"formula": "Cr", "share_of_atoms": 0.333}], "energy_above_that_mixture_meV_per_atom": 141}, "notes_on_the_results": {"notes": ["Through its 5 As, Zr shares edges with 6 Zr and 6 Cr, and corners with 10 Zr (Zr–As–Zr 120 to 137°) and 6 Cr. Through its 4 As, Cr shares edges with 6 Zr and 2 Cr, and corners with 6 Zr and 10 Cr (Cr–As–Cr 97 to 141°).", "The formation energy is relative to ω-Zr (lower in r²SCAN than its usual form), antiferromagnetic bcc Cr and black As (not its usual form).", "The relaxed crystal is itself among the listed phases, one built by analogy."]}, "run_times": {"relaxation_and_ground_state": ["The learned potential PET-OMat, first guess at the structure, which DFT may not use (9 atoms): 7 s on 4 vCPUs (AMD EPYC).", "r²SCAN single point, 14 runs: from 10 s (9 atoms, 243 k-points, light settings) to 42 s (18 atoms, 135 k-points, spin-polarised, light settings) on 4 vCPUs (AMD EPYC), summing to 5.0 min.", "r²SCAN single point, 10 runs (spin-polarised): from 17 s (18 atoms, 180 k-points, light settings) to 40 s (18 atoms, 270 k-points) on 16 vCPUs (AMD EPYC), summing to 4.2 min.", "r²SCAN relaxation, 4 runs (spin-polarised): from 15 s (9 atoms, 360 k-points, 3 steps) to 65 s (18 atoms, 144 k-points, 7 steps) on 16 vCPUs (AMD EPYC), summing to 2.4 min.", "r²SCAN single point (9 atoms, 243 k-points, spin-polarised, light settings): 34 s on 4 vCPUs (AMD EPYC).", "r²SCAN single point with band energies (9 atoms, 832 k-points, bands at 144 k-points, spin-polarised): 25 s on 16 vCPUs (AMD EPYC).", "Together these used 2.2 vCPU-hours."]}}